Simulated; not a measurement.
{"formula": "Ce2USe4", "space_group": "I-42d", "property": "orbital make-up of the electronic states", "method": {"name": "r²SCAN+rVV10, with Löwdin's projections of the states", "program": "our DFT code", "known_error": "In our tests on 61 crystals, our DFT code and VASP agreed within 0.05 eV on a centre and 1 point on a share nine times in ten, but another choice of orbitals often changes a share by 10 to 60% of itself, and typically moves a centre by 0.1 eV, or by 0.3 for an early metal's d and 0.7 for a metal's p."}, "notes": ["Our DFT code projects the states on free atoms' orbitals, made orthogonal by Löwdin's method, and our own script averages over energy, so counts and shares are approximate.", "A shell's centre is the mean energy of the middle 80% of its filled states, over all its element's atoms, and its marks are the means around their 10% and 90% points. Its count includes its share of the bonds, so a formally empty shell has one too.", "Energies are from the Fermi level, and states are counted down to −12 eV, or −17 for Ce 5d, U 6d and Se 4p. A shell may have gaps between its marks, so its centre is a mean and needn't be a level. Weight in a distant band can pull a mark far out, and the centre too.", "In reality the 5f states of U are much changed by spin–orbit coupling and by correlation, which are left out, so their figures are only a rough guide.", "Densities of states are of both spins, and are converged to about 5%, except beside narrow peaks and in dips. Those at the Fermi level are averaged over about 0.1 eV, so beside a steep edge they take in its tail.", "The rest of the states lies in shells that aren't named, such as most elements' outer s, or in no orbital, as between the atoms. Most metals' empty p shells aren't projected on, so their neighbours' counts and shares take in part of that weight.", "The d shells of Ce and U are wide enough to take in part of the neighbours' states, so their weight in the filled states and at the Fermi level can be too high.", "These states are calculated without spin–orbit coupling, which would split Ce 4f and Se 4p.", "The remaining notes are on the crystal's structure and ground state.", "r²SCAN leaves the 4f electron of trivalent Ce at the Fermi level, which can make an insulator a metal. A partly filled 4f shell has several states in r²SCAN, and a calculation can end in one that is up to 0.1 eV per atom above the lowest.", "A partly filled 5f shell has several states in r²SCAN, and a calculation can end in one that is up to 0.1 eV per atom above the lowest, with another gap and another ranking of the magnetic orders.", "The ground state's moments on uranium are the spins alone, without the orbital moments that spin–orbit coupling brings. The real moments on uranium, and their order, may be quite different, or they may vanish.", "r²SCAN puts the filled 5f levels of uranium too high and the empty ones too low, which can close a gap, and then makes its magnetic order unreliable.", "r²SCAN+rVV10 can give a metal moments that are too large, or that the real one lacks, and can choose the wrong order."], "values": {"filled_shells": {"Ce 5d": {"electrons_per_atom": 1.8, "centre_eV": null, "lower_mark_eV": null, "upper_mark_eV": -1.5}, "Ce 4f": {"electrons_per_atom": 1.3, "centre_eV": -0.62, "lower_mark_eV": -2.4, "upper_mark_eV": -0.2}, "U 6d": {"electrons_per_atom": 2.1, "centre_eV": null, "lower_mark_eV": null, "upper_mark_eV": -1.2}, "U 5f": {"electrons_per_atom": 3.2, "centre_eV": -0.89, "lower_mark_eV": -2.6, "upper_mark_eV": -0.5}, "Se 4p": {"electrons_per_atom": 4.5, "centre_eV": -4.24, "lower_mark_eV": -5.7, "upper_mark_eV": -2.9}}, "states_at_the_fermi_level_per_eV_per_atom": 0.68, "mean_states_per_eV_per_atom_in_ranges_from_the_fermi_level": {"−1.5 to 0 eV": 0.57, "−0.3 to 0 eV": 0.45, "0 to 0.3 eV": 0.8, "0 to 1.5 eV": 2.34}, "shares_at_the_fermi_level_percent": {"Ce 4f": 41, "Ce 5d": 20, "U 5f": 18, "U 6d": 12, "Se 4p": 4, "the rest": 4}, "states_at_the_fermi_level_per_eV_per_atom_of_its_element": {"Ce 5d": 0.48, "Ce 4f": 0.97, "U 6d": 0.58, "U 5f": 0.87, "Se 4p": 0.051}}, "structure": {"cell": {"a": 8.939, "c": 8.895}, "sites": [["Ce", "8d", 0.3743, 0.25, 0.125], ["U", "4a", 0, 0, 0], ["Se", "16e", 0.0751, 0.1744, 0.2962]], "relaxed_in": "r²SCAN+rVV10", "starting_structure": "a calculated one from the Materials Project"}, "ground_state": {"method": "r²SCAN+rVV10", "program": "our DFT code", "energy_above_hull_meV_per_atom": 3, "magnetic_order": "ferromagnetic"}, "notes_on_the_results": {"notes": ["Part of Ce 5d lies far down, among the s bands, which pull its lower mark down to −11.8 eV, and can pull its centre too, which comes out at −4.69 eV, so neither is given as a value.", "Part of U 6d lies far down, among the s bands, which pull its lower mark down to −13.1 eV, and can pull its centre too, which comes out at −4.98 eV, so neither is given as a value.", "Within 1.5 eV of the Fermi level the density of states, per eV and atom and averaged over about 0.1 eV, is highest (5.24) at the upper end of that range. Unaveraged, it is under 0.002, as in a gap or a very light band, from about −2.32 to −1.12 eV."]}, "run_times": {"this_property": ["Our DFT code, r²SCAN+rVV10 single point with density of states (14 atoms, 6×6×6 k-mesh, 11×11×11 k-mesh for the density of states, spin-polarised): 3.1 min on 16 vCPUs (AMD EPYC)."]}}